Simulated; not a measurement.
{"series": "The ions of MoO2Meₙ, in the gas", "what_changes": "the number of Me ligands, n", "about": "These values are gathered from the members' own records, and the series may have further members that aren't given here. A pair of members is compared in the methods that have both. The methods disagree on it if two put it in opposite orders, each by more than any stated margin, and it's otherwise too close to tell if one is within that margin. Signs are counted likewise. A percentage is null where the mean size is within the margin. Agreement between methods doesn't show that they're right.", "quantities": [{"quantity": "the vertical ionisation energy, in eV", "methods_and_checks": ["Single points in PySCF, in a triple-zeta basis with diffuse functions (quadruple zeta for CCSD(T)), on ωB97X-D3(BJ) structures, with a shared spin–orbit shift and, unless the value is vertical, zero-point energy. A member may never have been made. The check that follows covers only the members that are marked as within it. On 24 measured vertical ionisation energies of transition metals' compounds (d⁰ and d¹⁰ halides and oxides, metallocenes and two carbonyls), ωB97M-V is off by a mean of 0.22 eV (2.3%), which passes the limit of 5% that was set beforehand, as do its trends."], "members": [{"member": "MoO2", "note": "In the reference determinant of B2GP-PLYP-D3(BJ), MoO2⁺ at the neutral's structure is a mixture of spins (⟨S²⟩ is 1.34, against 0.75 for a pure doublet), which makes B2GP-PLYP-D3(BJ) less sure.", "ωB97M-V": 8.78, "PBE0-D3(BJ)": 8.85, "r²SCAN-D4": 8.77, "B2GP-PLYP-D3(BJ)": 9.39, "CCSD(T)": 8.55}, {"member": "MoO2Me", "ωB97M-V": 8.91, "PBE0-D3(BJ)": 8.88, "r²SCAN-D4": 8.74, "B2GP-PLYP-D3(BJ)": 8.5, "CCSD(T)": 8.69}], "agreement": {"margin": 0.05, "all methods": {"on_each_member's_sign": {"agree": 2, "disagree": 0}, "on_each_pair's_order": {"agree": 0, "disagree": 1}}, "PBE0-D3(BJ) against ωB97M-V": {"on_each_member's_sign": {"agree": 2, "disagree": 0}, "on_each_pair's_order": {"agree": 0, "disagree": 0, "too_close_to_tell": 1}, "mean_difference": 0.02, "mean_absolute_difference_as_percent_of_the_mean_size": 0.6, "mean_absolute_difference_in_changes_between_members_as_percent_of_their_mean_size": 76.9}, "r²SCAN-D4 against ωB97M-V": {"on_each_member's_sign": {"agree": 2, "disagree": 0}, "on_each_pair's_order": {"agree": 0, "disagree": 0, "too_close_to_tell": 1}, "mean_difference": -0.09, "mean_absolute_difference_as_percent_of_the_mean_size": 1.0, "mean_absolute_difference_in_changes_between_members_as_percent_of_their_mean_size": 123.1}, "B2GP-PLYP-D3(BJ) against ωB97M-V": {"on_each_member's_sign": {"agree": 2, "disagree": 0}, "on_each_pair's_order": {"agree": 0, "disagree": 1}, "mean_difference": 0.1, "mean_absolute_difference_as_percent_of_the_mean_size": 5.8, "mean_absolute_difference_in_changes_between_members_as_percent_of_their_mean_size": 784.6}, "CCSD(T) against ωB97M-V": {"on_each_member's_sign": {"agree": 2, "disagree": 0}, "on_each_pair's_order": {"agree": 1, "disagree": 0}, "mean_difference": -0.225, "mean_absolute_difference_as_percent_of_the_mean_size": 2.5, "mean_absolute_difference_in_changes_between_members_as_percent_of_their_mean_size": 7.7}}}, {"quantity": "the adiabatic ionisation energy, in eV", "methods_and_checks": ["Single points in PySCF, in a triple-zeta basis with diffuse functions (quadruple zeta for CCSD(T)), on ωB97X-D3(BJ) structures, with a shared spin–orbit shift and, unless the value is vertical, zero-point energy. A member may never have been made. Each ion has the lowest form that any start reached. Other isomers weren't searched for, and may lie lower. The check that follows covers only the members that are marked as within it. On 23 measured adiabatic ionisation energies of transition metals' compounds (small oxides, carbonyls, Cp compounds and three monofluorides), ωB97M-V is off by a mean of 0.22 eV (2.9%), which passes the limit of 5% that was set beforehand, as do its trends."], "members": [{"member": "MoO2", "note": "It's within the check. In the reference determinant of B2GP-PLYP-D3(BJ), MoO2⁺ is a mixture of spins (⟨S²⟩ is 0.91, against 0.75 for a pure doublet), which makes B2GP-PLYP-D3(BJ) less sure.", "ωB97M-V": 8.63, "PBE0-D3(BJ)": 8.69, "r²SCAN-D4": 8.65, "B2GP-PLYP-D3(BJ)": 8.6, "CCSD(T)": 8.46}, {"member": "MoO2Me", "ωB97M-V": 8.64, "PBE0-D3(BJ)": 8.59, "r²SCAN-D4": 8.52, "B2GP-PLYP-D3(BJ)": 8.3, "CCSD(T)": 8.47}], "agreement": {"margin": 0.05, "all methods": {"on_each_member's_sign": {"agree": 2, "disagree": 0}, "on_each_pair's_order": {"agree": 0, "disagree": 0, "too_close_to_tell": 1}}, "PBE0-D3(BJ) against ωB97M-V": {"on_each_member's_sign": {"agree": 2, "disagree": 0}, "on_each_pair's_order": {"agree": 0, "disagree": 0, "too_close_to_tell": 1}, "mean_difference": 0.005, "mean_absolute_difference_as_percent_of_the_mean_size": 0.6, "mean_absolute_difference_in_changes_between_members_as_percent_of_their_mean_size": null}, "r²SCAN-D4 against ωB97M-V": {"on_each_member's_sign": {"agree": 2, "disagree": 0}, "on_each_pair's_order": {"agree": 0, "disagree": 0, "too_close_to_tell": 1}, "mean_difference": -0.05, "mean_absolute_difference_as_percent_of_the_mean_size": 0.8, "mean_absolute_difference_in_changes_between_members_as_percent_of_their_mean_size": null}, "B2GP-PLYP-D3(BJ) against ωB97M-V": {"on_each_member's_sign": {"agree": 2, "disagree": 0}, "on_each_pair's_order": {"agree": 0, "disagree": 0, "too_close_to_tell": 1}, "mean_difference": -0.185, "mean_absolute_difference_as_percent_of_the_mean_size": 2.1, "mean_absolute_difference_in_changes_between_members_as_percent_of_their_mean_size": null}, "CCSD(T) against ωB97M-V": {"on_each_member's_sign": {"agree": 2, "disagree": 0}, "on_each_pair's_order": {"agree": 0, "disagree": 0, "too_close_to_tell": 1}, "mean_difference": -0.17, "mean_absolute_difference_as_percent_of_the_mean_size": 2.0, "mean_absolute_difference_in_changes_between_members_as_percent_of_their_mean_size": null}}}, {"quantity": "the adiabatic electron affinity, in eV", "methods_and_checks": ["Single points in PySCF, in a triple-zeta basis with diffuse functions (quadruple zeta for CCSD(T)), on ωB97X-D3(BJ) structures, with a shared spin–orbit shift and, unless the value is vertical, zero-point energy. A member may never have been made. Each ion has the lowest form that any start reached. Other isomers weren't searched for, and may lie lower. The check that follows covers only the members that are marked as within it. On 36 measured adiabatic electron affinities of transition metals' compounds (mostly oxides and carbonyls, with only two halides), ωB97M-V is off by a mean of 0.20 eV (9.8%), which passes the limit of 12% that was set beforehand, as do its trends."], "members": [{"member": "MoO2", "note": "It's within the check.", "ωB97M-V": 2.09, "PBE0-D3(BJ)": 2.06, "r²SCAN-D4": 1.97, "B2GP-PLYP-D3(BJ)": 1.87, "CCSD(T)": 2.07}, {"member": "MoO2Me", "note": "The singlet of MoO2Me⁻ lies too close to its triplet to be sure of its spin.", "ωB97M-V": 1.99, "PBE0-D3(BJ)": 1.88, "r²SCAN-D4": 1.73, "B2GP-PLYP-D3(BJ)": 1.7, "CCSD(T)": 1.88}], "agreement": {"margin": 0.05, "all methods": {"on_each_member's_sign": {"agree": 2, "disagree": 0}, "on_each_pair's_order": {"agree": 1, "disagree": 0}}, "PBE0-D3(BJ) against ωB97M-V": {"on_each_member's_sign": {"agree": 2, "disagree": 0}, "on_each_pair's_order": {"agree": 1, "disagree": 0}, "mean_difference": -0.07, "mean_absolute_difference_as_percent_of_the_mean_size": 3.4, "mean_absolute_difference_in_changes_between_members_as_percent_of_their_mean_size": 80.0}, "r²SCAN-D4 against ωB97M-V": {"on_each_member's_sign": {"agree": 2, "disagree": 0}, "on_each_pair's_order": {"agree": 1, "disagree": 0}, "mean_difference": -0.19, "mean_absolute_difference_as_percent_of_the_mean_size": 9.3, "mean_absolute_difference_in_changes_between_members_as_percent_of_their_mean_size": 140.0}, "B2GP-PLYP-D3(BJ) against ωB97M-V": {"on_each_member's_sign": {"agree": 2, "disagree": 0}, "on_each_pair's_order": {"agree": 1, "disagree": 0}, "mean_difference": -0.255, "mean_absolute_difference_as_percent_of_the_mean_size": 12.5, "mean_absolute_difference_in_changes_between_members_as_percent_of_their_mean_size": 70.0}, "CCSD(T) against ωB97M-V": {"on_each_member's_sign": {"agree": 2, "disagree": 0}, "on_each_pair's_order": {"agree": 1, "disagree": 0}, "mean_difference": -0.065, "mean_absolute_difference_as_percent_of_the_mean_size": 3.2, "mean_absolute_difference_in_changes_between_members_as_percent_of_their_mean_size": 90.0}}}, {"quantity": "the peak of the total cross section for ionisation by electrons, in Å²", "methods_and_checks": ["The binary-encounter-Bethe (BEB) model, on PySCF's Hartree–Fock orbitals with its threshold moved to DFT's ionisation energy, or on G₀W₀'s levels from ωB97X-D3(BJ). Both have core potentials beyond Ne. On 1 measured peak cross section of a transition metal's compound, BEB on Hartree–Fock's levels is off by 0.30 Å² (2.0%), but that is too few to judge."], "members": [{"member": "MoO2", "BEB on Hartree–Fock's levels": 7.2, "BEB on G₀W₀'s levels": 8.56}, {"member": "MoO2Me", "BEB on Hartree–Fock's levels": 9.5, "BEB on G₀W₀'s levels": 11.2}], "agreement": {"BEB on G₀W₀'s levels against BEB on Hartree–Fock's levels": {"on_each_member's_sign": {"agree": 2, "disagree": 0}, "on_each_pair's_order": {"agree": 1, "disagree": 0}, "mean_difference": 1.53, "mean_absolute_difference_as_percent_of_the_mean_size": 18.3, "mean_absolute_difference_in_changes_between_members_as_percent_of_their_mean_size": 14.8}}}, {"quantity": "the mean static electronic polarisability, in Å³", "methods_and_checks": ["ωB97M-V without its VV10 term, in PySCF, with all electrons in x2c-TZVPPall and diffuse functions. The polarisability is the electronic part alone, from the dipole in small static fields. The check that follows covers only the members that are marked as within it. On 16 measured polarisabilities (of hydrides, halides, three metallocenes and OsO4), ωB97M-V is off by a mean of 0.31 Å³ (3.6%), which passes the limit of 6% that was set beforehand, as do its trends."], "members": [{"member": "MoO2", "ωB97M-V": 7.73}, {"member": "MoO2Me", "ωB97M-V": 8.95}]}]}